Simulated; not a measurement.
{"formula": "CH5PO3N2", "space_group": "P-1", "property": "orbital make-up of the electronic states", "method": {"name": "r²SCAN+rVV10, with Löwdin's projections of the states", "program": "our DFT code", "known_error": "In our tests on 61 crystals, our DFT code and VASP agreed within 0.05 eV on a centre and 1 point on a share nine times in ten, but another choice of orbitals often changes a share by 10 to 60% of itself, and typically moves a centre by 0.1 eV, or by 0.3 for an early metal's d and 0.7 for a metal's p."}, "notes": ["Our DFT code projects the states on free atoms' orbitals, made orthogonal by Löwdin's method, and our own script averages over energy, so counts and shares are approximate.", "A shell's centre is the mean energy of the middle 80% of its filled states, over all its element's atoms, and its marks are the means around their 10% and 90% points. Its count includes its share of the bonds, so a formally empty shell has one too.", "Energies are from the valence-band top, and states are counted down to −12 eV. A shell may have gaps between its marks, so its centre is a mean and needn't be a level. Weight in a distant band can pull a mark far out, and the centre too.", "The shares of the highest filled and the lowest empty state are means over any states that are degenerate with them. Those within 0.3 eV can differ, since a flatter band nearby can outweigh that state.", "The rest of the states lies in shells that aren't named, such as most elements' outer s, or in no orbital, as between the atoms.", "The remaining notes are on the crystal's structure and ground state.", "In a crystal of molecules, the gap in r²SCAN+rVV10 was typically 35 to 45% narrower than by G₀W₀ in our tests."], "caution": "Some of these results are doubtful; see the notes after them.", "values": {"filled_shells": {"C 2p": {"electrons_per_atom": 2.3, "centre_eV": -5.32, "lower_mark_eV": -9.1, "upper_mark_eV": -1.4}, "H 1s": {"electrons_per_atom": 0.5, "centre_eV": -7.29, "lower_mark_eV": -10.2, "upper_mark_eV": -4.3}, "P 3p": {"electrons_per_atom": 1.4, "centre_eV": -5.3, "lower_mark_eV": -9.6, "upper_mark_eV": -2.4}, "O 2p": {"electrons_per_atom": 5.0, "centre_eV": -2.52, "lower_mark_eV": -6.7, "upper_mark_eV": -0.6}, "N 2p": {"electrons_per_atom": 4.1, "centre_eV": -5.06, "lower_mark_eV": -9.5, "upper_mark_eV": -0.3}}, "shares_within_0.3_eV_of_the_valence_band_top_percent": {"N 2p": 70, "O 2p": 28, "the rest": 1}, "shares_within_0.3_eV_of_the_conduction_band_bottom_percent": {"C 2p": 45, "N 2p": 34, "O 2p": 5, "P 3p": 4, "the rest": 10}, "shares_of_the_highest_filled_state_percent": {"N 2p": 71, "O 2p": 28, "the rest": 1}, "shares_of_the_lowest_empty_state_percent": {"C 2p": 45, "N 2p": 33, "O 2p": 6, "P 3p": 4, "the rest": 12}}, "structure": {"cell": {"a": 4.781, "b": 5.879, "c": 7.787, "alpha": 100.25, "beta": 94.44, "gamma": 103.97}, "sites": [["C", "2i", 0.1051, 0.2798, 0.2081], ["H", "2i", 0.1156, 1.0258, 0.7202], ["H", "2i", 0.2129, 0.7642, 0.635], ["H", "2i", 0.2716, 0.0066, 0.0992], ["H", "2i", 0.4248, 0.285, 0.0488], ["H", "2i", 0.4035, 0.3296, 0.6108], ["P", "2i", 0.1637, 0.6073, 0.2503], ["O", "2i", 0.1072, 0.3358, 0.6926], ["O", "2i", 0.2841, 0.6965, 0.0965], ["O", "2i", 0.4012, 0.6854, 0.4191], ["N", "2i", 0.0951, 0.8472, 0.7159], ["N", "2i", 0.2777, 0.1849, 0.1123]], "relaxed_in": "r²SCAN+rVV10", "starting_structure": "a measured one from the Crystallography Open Database"}, "ground_state": {"method": "r²SCAN+rVV10", "program": "our DFT code", "energy_above_hull_meV_per_atom": 95, "magnetic_order": "none"}, "notes_on_the_results": {"notes": ["What a shell has below the lowest energy that is counted, as in the 2s bands of N, O and F, is left out, so its count can be short. That limit may run through a band here, so the marks and centres of H 1s may depend on it.", "The remaining notes are on the crystal's structure and ground state.", "Its volume ends 8% smaller than in the measured structure from which it began. The calculation leaves out thermal and zero-point expansion."]}, "run_times": {"this_property": ["Our DFT code, r²SCAN+rVV10 single point with density of states (24 atoms, 120 k-points, 960-point k-mesh for the density of states): 57 s on 16 vCPUs (AMD EPYC)."]}}